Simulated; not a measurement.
{"formula": "La8CoNiPt2", "space_group": "P2/m", "property": "plasma frequency and Fermi velocity", "method": {"name": "r²SCAN", "program": "The DFT code and BoltzTraP2 26.3.1", "known_error": "In our tests on 28 metals, its plasma frequencies missed the measured ones by 13% in the median and were mostly too high, most of all in the magnets Fe and FeSn, at 1.7 and 2.6 times the measured."}, "notes": ["BoltzTraP2 interpolated the bands from 3200 irreducible k-points. The sums over the Fermi surface are at 300 K, without spin–orbit coupling. The plasma frequency is Drude's, unscreened. All electrons are taken to have one mean free path λ, which isn't calculated. Correlations that make electrons heavier are left out.", "These are the figures of the magnetic order that is given, and can change much with that order.", "The remaining notes are on the crystal's structure and ground state.", "r²SCAN puts the magnetic metals Cr, Fe and Co too low in energy beside many of their compounds, so one that has been made can seem unstable, most of all where that element is among its competing phases."], "caution": "The crystal's structure or ground state is in some doubt; see the notes after the results.", "structure": {"cell": {"a": 6.256, "b": 8.778, "c": 6.919, "beta": 89.07}, "sites": [["La", "2m", 0.3791, 0, 0.7488], ["La", "2n", 0.3846, 0.5, 0.7504], ["La", "4o", 0.1144, 0.242, 0.2261], ["Co", "1a", 0, 0, 0], ["Ni", "1b", 0, 0.5, 0], ["Pt", "2l", 0.5, 0.2509, 0.5]], "relaxed_in": "r²SCAN", "starting_structure": "a calculated one from the Alexandria database"}, "values": {"plasma_frequency_eV": 2.16, "rms_fermi_velocity_1e5_m_per_s": 2.72, "resistivity_times_mean_free_path_1e-16_ohm_m2": 31.7, "lowest_plasma_frequency_eV": 1.87, "highest_plasma_frequency_eV": 2.56, "resistivity_times_mean_free_path_along_best_axis_1e-16_ohm_m2": 24.4, "resistivity_times_mean_free_path_along_worst_axis_1e-16_ohm_m2": 40.7, "spin_polarisation_of_current_percent": -20}, "ground_state": {"method": "r²SCAN", "program": "dft", "energy_above_hull_meV_per_atom": 99, "magnetic_order": "ferromagnetic", "kind_of_order_is_decided_in_this_method": false}, "notes_on_the_results": {"notes": ["The plasma frequency is 2.56 eV at 2° from the normal to the bc plane, 2.00 at 2° from c and 1.87 along b, with a root mean square of 2.16.", "The resistivity times λ is 24.4 × 10⁻¹⁶ Ω m² along a, 34.3 normal to the ab plane and 40.7 along b, with a harmonic mean of 31.7.", "The mean plasma frequency is 1.37 eV for the majority spin and 1.67 eV for the minority spin, which add in squares. In these sums the two spins have 0.40 and 0.37 states per eV and atom, with root-mean-square velocities of 2.39 and 3.04 × 10⁵ m/s. With one relaxation time, the current's spin polarisation is 20%, in favour of the minority spin.", "The remaining notes are on the crystal's structure and ground state.", "The magnetic order is undecided, since a rougher run with opposed spins, which are slight within the atomic spheres, ended near or below parallel spins and wasn't followed up. DFT often gives a metal weak moments that the real one lacks, so this one's may not be real."]}, "run_times": {"this_property": ["r²SCAN single point with band energies, 17 runs (12 atoms, 224 k-points, spin-polarised): from 84 s (bands at 457 k-points) to 5.8 min (bands at 320 k-points) on 16 vCPUs, summing to 55 min.", "BoltzTraP2, band interpolation and Boltzmann transport, 4 runs (12 atoms): from 3 s (21 bands, 65 irreducible k-points) to 10 s (22 bands, 1,161 irreducible k-points) on 4 vCPUs (Intel Xeon), summing to 21 s.", "BoltzTraP2, band interpolation and Boltzmann transport (12 atoms, 23 bands, 3,200 irreducible k-points): 29 s on 32 vCPUs (AMD EPYC).", "Together these used 15 vCPU-hours."]}}